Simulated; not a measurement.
{"formula": "NaVTeO6", "space_group": "P-31c", "property": "Bader charges", "method": {"name": "r²SCAN, with Bader's analysis of the density", "program": "our DFT code", "known_error": "In our tests on over 100 crystals, our DFT code's and VASP's mean charges of an element differed by 0.01 e in the median, and by about 0.3 e at most, in perchlorates, where our DFT code's match a calculation with all the electrons."}, "notes": ["A Bader charge is not an oxidation state: in a salt it's usually smaller, and in an alloy it also counts how the atoms share the space.", "Our own script averages the atoms' charges, and gives any maximum of the density on a bond between two like atoms of a non-metal or metalloid to those atoms.", "The values leave out spin–orbit coupling.", "The remaining notes are on the crystal's structure and ground state.", "The gap in r²SCAN is typically 20 to 30% too narrow, by our tests."], "values": {"mean_charges_e": {"Na": 0.91, "V": 2.38, "Te": 3.42, "O": -1.12}, "mean_basin_volumes_Å3": {"Na": 8.8, "V": 6.2, "Te": 8.7, "O": 15.0}}, "structure": {"cell": {"a": 5.077, "c": 10.21}, "sites": [["Na", "2b", 0, 0, 0], ["V", "2c", "1/3", "2/3", 0.25], ["Te", "2d", "2/3", "1/3", 0.25], ["O", "12i", 0.0069, 0.3858, 0.1463]], "relaxed_in": "r²SCAN", "starting_structure": "a calculated one from the Alexandria database"}, "ground_state": {"method": "r²SCAN", "program": "our DFT code", "energy_above_hull_meV_per_atom": 39, "magnetic_order": "none"}, "run_times": {"this_property": ["Our DFT code, r²SCAN single point with Bader charges (18 atoms, 256 k-points): 49 s on 4 vCPUs (Intel Xeon)."]}}